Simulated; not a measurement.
{"material": "amorphous SiO₂/largely crystalline HfO₂ with an oxide layer of 50% Ca and 50% La", "family": "dipole layers between amorphous silica and largely crystalline hafnia", "design": {"dopant": "Ca", "codopant": "La", "share": 50}, "added_cations_1e14_per_cm2": {"Ca": 3.63, "La": 3.63}, "method": "Learned potentials made this structure. NEP89 quenched the two films, and PET-MAD relaxed them, and then, with every mass set to 25 u, melted the middle of the stack at 5000 K, held it at 3200 K for 4.5 ps, cooled it to 1400 K in 9 ps and then to 100 K, and relaxed it. r²SCAN at 500 eV (PAW, Γ point, dipole correction) then relaxed it for up to 12 steps, towards 0.12 eV/Å. Atoms tagged 0 stayed where the potentials put them, and those tagged 2 moved as one body. The undoped stacks' and crystalline oxides' values were calculated beforehand in the DFT code, with the same PAW files. A threshold shift is the vacuum step of a blank, which is the same stack with a layer of HfO₂, less this stack's.", "check_against_measurements": "This method missed its check: for six elements, differences between mean shifts were 0.32 V off, where 0.25 was allowed and predicting no change gives 0.44. That supports a large change's direction, and not its size. The other quantities are unchecked. No measured shift was compared for Ca.", "limits": "There is no silicon channel, gate metal or fixed charge, and the layer was put at the interface by hand. The potentials have no explicit long-range electrostatics. PET-MAD's energies favour large dipoles more than r²SCAN's do, so it probably exaggerates differences between layers. The slab's free faces can set its gap. The melt's height is fixed by an assumed volume for each oxide, which the added thickness mostly repeats.", "note": "This is one small glass. Its step scatters from glass to glass by 0.6 to 1.2 V, depending on the layer, so only the mean of many is a prediction. A state's shares are as the DFT code divides it among the atoms, and another division would give other shares.", "zero_of_the_shifts": "The blank only adds HfO₂ to HfO₂, which should shift nothing, yet its vacuum step lies 0.26 ± 0.05 V from that of the stack with no layer, for an unknown cause. So the zero of these shifts is unsure by about that much, and those from the blank were mostly more negative than the measured ones.", "threshold_shift_of_all_cells_V": {"mean": -0.722, "standard_error": 0.076, "cells": 127, "mean_from_the_stack_with_no_layer": -0.454}, "r2SCAN": {"vacuum_step_hafnia_less_silica_eV": -0.353, "slab_gap_eV": 3.827, "highest_filled_state_shares": {"O": 0.94, "Si": 0.04, "Hf": 0.01, "Ca": 0.01, "La": 0.01}, "lowest_empty_state_shares": {"O": 0.65, "Si": 0.16, "Hf": 0.02, "Ca": 0.07, "La": 0.1}, "threshold_shift_V": -1.27, "largest_force_left_eV_per_angstrom": 0.119, "dopants": {"Ca": {"effective_coordination_number": 4.49, "oxygen_bond_angstrom": 2.335, "share_of_its_oxygens_on_Si": 0.5, "share_of_its_oxygens_on_Hf": 0.5}, "La": {"effective_coordination_number": 4.65, "oxygen_bond_angstrom": 2.379, "share_of_its_oxygens_on_Si": 0.38, "share_of_its_oxygens_on_Hf": 0.69}}, "Si_O_Si_bridges": 42, "oxygens_on_one_Si": 12, "O_O_bonds": 0}, "structure_from_the_learned_potentials": {"cell_angstrom": [10.5, 10.5, 29.0], "elements": "O Si O Si O O O Si Si Si Si O O O O O O O Si O O O O O O O O Si Si O O O Si Si Si Si O O O O O Si O Si Si O O Si O O O Si Si Si O O Si O O O O O O O O O O Si Si O O Si O O O O Hf O Hf O Hf O O O O O O O Hf O O O O Hf O Hf Hf Hf Hf Hf O O O O O O O O Hf Hf O O O O O O O O Hf Hf O O Hf O Hf O O Hf O Hf O Hf O O Hf O Hf O Hf Hf O Hf O O Ca Ca O O La O La O La O O Ca O La Ca O O O", "tags": "111000110111011110001100110111010010110011110001111000000001000001000001122112111111121221121221221122221211112111222112122222222112112122121122111111111111111111", "positions_angstrom": [[4.985, 5.879, 13.744], [6.119, 4.833, 13.196], [6.318, 2.89, 9.537], [8.991, 2.382, 6.356], [5.299, 9.043, 7.255], [9.316, 6.219, 5.27], [9.389, 7.26, 12.488], [7.851, 7.223, 12.985], [4.609, 7.704, 7.838], [1.323, 2.014, 11.66], [5.902, 4.363, 10.052], [1.776, 9.846, 9.76], [9.418, 9.768, 7.617], [7.664, 7.993, 14.368], [7.053, 5.443, 9.713], [6.906, 7.737, 11.797], [4.442, 4.972, 9.585], [3.86, 3.095, 8.143], [1.38, 1.75, 6.715], [6.755, 5.609, 5.262], [1.963, 2.003, 13.127], [4.751, 7.831, 9.419], [10.026, 8.776, 5.269], [5.055, 3.831, 6.003], [5.681, 4.488, 11.663], [8.148, 1.024, 10.264], [8.08, 2.36, 7.71], [4.266, 9.154, 14.136], [0.538, 4.81, 10.551], [1.04, 7.047, 14.157], [10.437, 7.407, 7.467], [4.346, 9.001, 12.586], [5.292, 5.45, 5.936], [2.692, 6.386, 6.287], [2.551, 0.709, 9.342], [8.342, 5.941, 8.896], [5.01, 10.395, 14.928], [9.713, 5.388, 9.712], [0.071, 2.704, 6.628], [8.96, 0.892, 5.651], [1.867, 4.517, 9.658], [0.626, 9.624, 10.85], [0.394, 3.318, 11.267], [0.491, 7.138, 12.703], [9.948, 10.167, 6.119], [8.339, 5.241, 7.455], [8.464, 3.611, 5.437], [7.402, 1.702, 9.06], [9.93, 8.887, 9.988], [0.999, 8.637, 12.07], [6.204, 3.526, 14.072], [4.161, 2.634, 6.621], [5.199, 0.071, 7.77], [8.218, 5.172, 5.836], [0.951, 0.298, 6.116], [2.693, 2.35, 5.949], [10.4, 7.28, 5.837], [2.547, 5.174, 7.38], [3.906, 0.121, 8.748], [7.572, 5.582, 13.259], [8.208, 7.57, 8.736], [5.4, 6.366, 7.303], [3.919, 6.022, 5.252], [6.625, 0.3, 8.477], [1.715, 1.569, 8.278], [2.579, 1.702, 10.633], [4.995, 1.237, 6.644], [9.597, 8.398, 8.467], [3.162, 4.442, 8.708], [3.12, 7.67, 7.181], [1.366, 6.71, 5.435], [4.74, 6.276, 15.398], [4.643, 7.947, 15.227], [1.733, 9.706, 23.743], [1.734, 6.208, 23.748], [7.435, 9.872, 16.617], [3.848, 4.38, 19.647], [1.732, 2.706, 23.744], [6.627, 9.675, 18.486], [0.054, 6.252, 20.073], [3.989, 0.964, 19.669], [7.848, 4.364, 17.981], [9.739, 9.682, 15.53], [2.287, 0.294, 17.124], [2.509, 8.234, 17.579], [4.138, 4.459, 21.734], [5.032, 8.316, 17.998], [9.388, 4.464, 21.733], [2.884, 7.957, 23.319], [5.35, 9.827, 20.149], [0.097, 9.715, 20.107], [9.392, 7.956, 21.734], [2.835, 6.094, 19.438], [2.881, 0.957, 23.316], [6.659, 0.959, 21.93], [8.846, 0.872, 16.501], [0.298, 9.706, 22.214], [5.549, 6.208, 22.218], [3.788, 7.815, 19.556], [9.157, 7.775, 19.611], [9.385, 0.963, 21.731], [1.413, 4.459, 21.929], [9.424, 9.71, 23.682], [9.422, 2.711, 23.684], [5.348, 6.351, 20.03], [9.426, 6.208, 23.69], [10.204, 8.225, 17.881], [7.722, 1.157, 18.456], [1.158, 9.598, 18.34], [9.569, 4.594, 19.335], [6.663, 4.46, 21.928], [7.633, 2.287, 15.978], [10.098, 2.713, 20.017], [7.593, 7.771, 18.011], [4.134, 0.958, 21.734], [6.985, 6.208, 23.747], [4.175, 9.709, 23.692], [10.425, 1.788, 15.476], [6.553, 5.93, 18.345], [8.13, 0.959, 23.316], [2.772, 9.727, 19.663], [4.175, 6.206, 23.687], [8.134, 7.957, 23.318], [1.418, 7.958, 21.928], [2.881, 4.456, 23.318], [6.982, 2.71, 23.745], [6.665, 7.957, 21.93], [5.545, 2.709, 22.218], [6.984, 9.707, 23.744], [9.246, 0.84, 19.702], [2.82, 2.648, 19.174], [5.546, 9.707, 22.219], [0.23, 4.466, 17.718], [10.339, 0.748, 17.995], [0.296, 2.709, 22.215], [5.072, 4.528, 18.168], [8.132, 4.459, 23.317], [1.41, 0.958, 21.927], [8.579, 8.14, 16.138], [0.298, 6.209, 22.218], [5.246, 2.588, 20.09], [3.864, 9.582, 16.723], [4.14, 7.964, 21.737], [4.172, 2.708, 23.686], [7.214, 9.393, 10.333], [6.086, 2.594, 17.635], [3.683, 2.526, 15.994], [8.081, 6.064, 19.75], [4.352, 2.037, 14.14], [0.955, 5.953, 11.632], [8.315, 4.429, 15.59], [2.774, 9.507, 14.791], [1.614, 2.647, 17.044], [6.173, 5.954, 16.181], [4.95, 0.488, 17.884], [1.285, 6.508, 16.427], [0.382, 0.588, 11.589], [0.831, 0.017, 14.216], [4.7, 7.155, 11.459], [3.384, 5.704, 15.954], [9.386, 6.351, 15.981], [8.093, 9.548, 19.861]]}, "structure_after_r2SCAN": {"cell_angstrom": [10.5, 10.5, 29.0], "elements": "O Si O Si O O O Si Si Si Si O O O O O O O Si O O O O O O O O Si Si O O O Si Si Si Si O O O O O Si O Si Si O O Si O O O Si Si Si O O Si O O O O O O O O O O Si Si O O Si O O O O Hf O Hf O Hf O O O O O O O Hf O O O O Hf O Hf Hf Hf Hf Hf O O O O O O O O Hf Hf O O O O O O O O Hf Hf O O Hf O Hf O O Hf O Hf O Hf O O Hf O Hf O Hf Hf O Hf O O Ca Ca O O La O La O La O O Ca O La Ca O O O", "tags": "111000110111011110001100110111010010110011110001111000000001000001000001122112111111121221121221221122221211112111222112122222222112112122121122111111111111111111", "positions_angstrom": [[4.874, 5.919, 13.595], [6.012, 4.822, 13.151], [6.301, 2.873, 9.5], [8.991, 2.382, 6.356], [5.299, 9.043, 7.255], [9.316, 6.219, 5.27], [9.239, 7.219, 12.269], [7.724, 7.128, 12.847], [4.609, 7.704, 7.838], [1.222, 1.968, 11.657], [5.899, 4.345, 10.032], [1.786, 9.824, 9.786], [9.418, 9.768, 7.617], [7.503, 7.95, 14.189], [7.062, 5.411, 9.704], [6.749, 7.613, 11.669], [4.448, 4.988, 9.553], [3.86, 3.095, 8.143], [1.38, 1.75, 6.715], [6.755, 5.609, 5.262], [1.744, 1.979, 13.165], [4.771, 7.855, 9.407], [10.026, 8.776, 5.269], [5.055, 3.831, 6.003], [5.626, 4.399, 11.626], [8.121, 0.995, 10.274], [8.08, 2.36, 7.71], [3.979, 9.178, 13.984], [0.513, 4.777, 10.52], [0.692, 6.929, 14.128], [10.437, 7.407, 7.467], [4.188, 9.0, 12.449], [5.292, 5.45, 5.936], [2.692, 6.386, 6.287], [2.54, 0.697, 9.36], [8.342, 5.941, 8.896], [4.565, 10.454, 14.826], [9.718, 5.374, 9.664], [0.071, 2.704, 6.628], [8.96, 0.892, 5.651], [1.872, 4.504, 9.66], [0.612, 9.59, 10.857], [0.331, 3.279, 11.201], [0.318, 7.088, 12.629], [9.948, 10.167, 6.119], [8.339, 5.241, 7.455], [8.464, 3.611, 5.437], [7.403, 1.692, 9.065], [9.944, 8.868, 9.967], [0.905, 8.582, 12.077], [5.998, 3.57, 14.103], [4.161, 2.634, 6.621], [5.199, 0.071, 7.77], [8.218, 5.172, 5.836], [0.951, 0.298, 6.116], [2.693, 2.35, 5.949], [10.4, 7.28, 5.837], [2.547, 5.174, 7.38], [3.906, 0.121, 8.748], [7.491, 5.501, 13.179], [8.208, 7.57, 8.736], [5.4, 6.366, 7.303], [3.919, 6.022, 5.252], [6.625, 0.3, 8.477], [1.715, 1.569, 8.278], [2.52, 1.678, 10.665], [4.995, 1.237, 6.644], [9.597, 8.398, 8.467], [3.162, 4.442, 8.708], [3.12, 7.67, 7.181], [1.366, 6.71, 5.435], [4.505, 6.301, 15.228], [4.417, 7.974, 15.082], [1.203, 9.485, 23.631], [1.204, 5.987, 23.636], [6.952, 9.622, 16.497], [3.379, 4.205, 19.529], [1.201, 2.484, 23.632], [6.13, 9.444, 18.369], [-0.463, 6.026, 19.956], [3.501, 0.759, 19.573], [7.367, 4.137, 17.898], [9.373, 9.534, 15.527], [1.664, 0.039, 16.775], [2.017, 8.045, 17.408], [3.608, 4.237, 21.622], [4.529, 8.105, 17.876], [8.858, 4.243, 21.621], [2.354, 7.736, 23.207], [4.823, 9.588, 20.03], [-0.405, 9.488, 19.974], [8.861, 7.735, 21.622], [2.341, 5.886, 19.249], [2.35, 0.735, 23.204], [6.129, 0.738, 21.819], [8.286, 0.663, 16.418], [-0.232, 9.485, 22.102], [5.019, 5.987, 22.106], [3.294, 7.619, 19.422], [8.649, 7.563, 19.516], [8.854, 0.742, 21.619], [0.883, 4.237, 21.817], [8.894, 9.489, 23.57], [8.892, 2.49, 23.572], [4.824, 6.141, 19.91], [8.896, 5.987, 23.578], [9.706, 7.996, 17.781], [7.217, 0.915, 18.353], [0.627, 9.382, 18.154], [9.03, 4.377, 19.259], [6.133, 4.238, 21.816], [7.03, 2.041, 15.912], [9.591, 2.49, 19.902], [7.132, 7.574, 17.946], [3.604, 0.736, 21.622], [6.455, 5.986, 23.635], [3.645, 9.488, 23.58], [9.788, 1.8, 15.437], [6.081, 5.733, 18.218], [7.6, 0.737, 23.204], [2.258, 9.562, 19.447], [3.645, 5.984, 23.575], [7.604, 7.736, 23.206], [0.888, 7.736, 21.816], [2.35, 4.234, 23.206], [6.452, 2.489, 23.633], [6.135, 7.735, 21.818], [5.015, 2.488, 22.106], [6.454, 9.486, 23.632], [8.744, 0.602, 19.602], [2.326, 2.446, 19.131], [5.016, 9.486, 22.107], [-0.36, 4.22, 17.579], [9.833, 0.552, 17.892], [-0.235, 2.487, 22.103], [4.596, 4.349, 18.037], [7.602, 4.237, 23.205], [0.879, 0.736, 21.815], [8.193, 7.922, 16.063], [-0.233, 5.988, 22.106], [4.767, 2.378, 19.97], [3.367, 9.397, 16.567], [3.61, 7.742, 21.625], [3.642, 2.486, 23.574], [7.063, 9.322, 10.309], [5.607, 2.404, 17.614], [3.126, 2.471, 16.072], [7.558, 5.854, 19.672], [4.047, 2.177, 14.261], [0.902, 5.919, 11.606], [8.181, 4.06, 15.58], [2.432, 9.317, 14.573], [1.048, 2.424, 17.087], [5.854, 5.969, 16.108], [4.423, 0.278, 17.766], [0.964, 6.296, 16.268], [0.301, 0.548, 11.555], [0.494, -0.011, 14.301], [4.536, 7.108, 11.42], [3.12, 5.707, 15.664], [8.993, 6.147, 15.861], [7.575, 9.338, 19.772]]}, "run_times": ["melt and quench of 2 cells with the learned potential PET-MAD, 64 runs (162 atoms): 2,109 to 5,651 s each on 4 vCPUs (AMD EPYC, Intel Xeon).", "r²SCAN relaxation, 128 runs (162 atoms): 99 to 1,797 s each on 16 vCPUs (AMD EPYC, Intel Xeon).", "HSE06 single point, 4 runs (162 atoms): 420 to 709 s each on 16 vCPUs (AMD EPYC)."]}